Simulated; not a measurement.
{"formula": "LaMgPt2P2", "space_group": "P-3m1", "property": "relaxed structure and formation energy", "method": {"name": "r²SCAN", "program": "our DFT code", "known_error": "On compounds other than oxides and halides in our tests, it missed measured formation enthalpies by 0.06 eV per atom and volumes by 1.6% on average. Its competing phases and elements may have used any of our builds. Put on one zero, their energies agreed within 0.13 meV per atom in nine of ten, but about one magnetic run in fifty ended in another state."}, "notes": ["A learned potential took the relaxation's first steps, and DFT finished it. No distortion of lower symmetry was looked for, except any that an order of spins or orbitals brings, so the crystal may be unstable against one.", "The values with spin–orbit coupling rest on a further run, with no atom moved. All the others leave it out. In our tests on six compounds, our DFT code and VASP differed by 0.01 eV per atom on average in the coupling's effect on the formation energy.", "The hull is built from a list of measured and predicted phases of these elements, in the same method. Most of those were relaxed by a learned potential and then loosely by DFT, which in a few left the potential's cell as it was.", "In our tests the cohesive energies of 22 transition metals missed by 0.4 eV per atom on average, and a compound carries its elements' errors in proportion.", "The states at the Fermi level are averaged over about 0.1 eV.", "Our list of phases has no other structure of this formula, so none was compared."], "structure": {"cell": {"a": 4.095, "c": 7.788}, "sites": [["La", "1a", 0, 0, 0], ["Mg", "1b", 0, 0, 0.5], ["Pt", "2d", "1/3", "2/3", 0.2873], ["P", "2d", "1/3", "2/3", 0.7421]], "relaxed_in": "r²SCAN", "before_relaxation": {"source": "a calculated one from the Alexandria database", "space_group": "P-3m1", "cell": {"a": 4.122, "c": 7.734}, "sites": [["La", "1a", 0, 0, 0], ["Mg", "1b", 0, 0, 0.5], ["Pt", "2d", "1/3", "2/3", 0.2895], ["P", "2d", "1/3", "2/3", 0.7452]]}}, "values": {"formation_energy_eV_per_atom": -1.156, "energy_above_hull_meV_per_atom": 45, "cohesive_energy_eV_per_atom": 5.12, "band_gap_eV": 0.0, "states_at_fermi_level_per_eV_per_atom": 0.2, "unenhanced_sommerfeld_coefficient_mJ_per_K2_per_mol_of_atoms": 0.48, "density_g_per_cm3": 9.03, "volume_Å3_per_atom": 18.85, "magnetic_order": "none", "formation_energy_with_spin_orbit_eV_per_atom": -1.141, "band_gap_with_spin_orbit_eV": 0.0, "states_at_fermi_level_with_spin_orbit_per_eV_per_atom": 0.2, "dimensions_of_bonding": 3, "is_polar": false, "nearest_neighbours_Å": {"Pt–P": 2.38, "Mg–Pt": 2.89, "La–P": 3.1}, "neighbours": {"La": "6 P at 3.10 Å and 6 Pt at 3.26 Å [LaP₆ octahedron, angles 83 to 97°]", "Mg": "6 Pt at 2.89 Å and 6 P at 3.02 Å [MgP₆ octahedron, angles 85 to 95°]", "Pt": "3 P at 2.38 Å, 3 Mg at 2.89 Å and 3 La at 3.26 Å [PtP₃ trigonal plane]", "P": "3 Pt at 2.38 Å, 3 Mg at 3.02 Å and 3 La at 3.10 Å"}, "shortest_distances_of_other_pairs_Å": {"La–Mg": 3.89}, "lowest_mixture_of_other_formulas": [{"formula": "LaPtP", "space_group": "P6_3/mmc", "share_of_atoms": 0.5, "formation_energy_eV_per_atom": -1.553, "structure_is_from": "the Materials Project"}, {"formula": "MgPt", "space_group": "P4/mmm", "share_of_atoms": 0.208, "formation_energy_eV_per_atom": -0.912, "structure_is_by_analogy": true}, {"formula": "PtP2", "space_group": "Pa-3", "share_of_atoms": 0.188, "formation_energy_eV_per_atom": -0.794, "structure_is_from": "the Materials Project"}, {"formula": "Mg3P2", "space_group": "Ia-3", "share_of_atoms": 0.104, "formation_energy_eV_per_atom": -0.824, "structure_is_from": "the Materials Project"}], "energy_above_that_mixture_meV_per_atom": 45}, "notes_on_the_results": {"notes": ["Through its 6 P, La shares faces with 2 Mg, edges with 6 La and 6 Pt, and corners with 12 Mg and 6 Pt. Through its 6 P, Mg shares faces with 2 La, edges with 6 Mg and 6 Pt, and corners with 12 La and 6 Pt. Through its 3 P, Pt shares edges with 3 La and 3 Mg, and corners with 3 La, 3 Mg and 6 Pt (Pt–P–Pt 119°).", "The formation energy is relative to double hcp La, hcp Mg, fcc Pt and black P (measured enthalpies usually start from red P or else from white P, which lies higher).", "No lower state came from starting with parallel spins."]}, "run_times": {"relaxation_and_ground_state": ["The learned potential PET-MAD, first guess at the structure, which DFT may not use (6 atoms): 12 s on 4 vCPUs (AMD EPYC).", "Our DFT code, r²SCAN single point, 5 runs (6 atoms): from 7 s (108 k-points, spin-polarised) to 11 s (972 k-points) on 4 vCPUs (AMD EPYC), summing to 43 s.", "Our DFT code, r²SCAN relaxation (6 atoms, 405 k-points, 6 steps): 15 s on 4 vCPUs (AMD EPYC).", "Our DFT code, r²SCAN single point with band energies (6 atoms, 450 k-points, bands at 257 k-points): 16 s on 4 vCPUs (AMD EPYC).", "Our DFT code, r²SCAN single point with density of states (6 atoms, 196 k-points, 1,568-point k-mesh for the density of states): 11 s on 4 vCPUs (AMD EPYC).", "Our DFT code, r²SCAN+SOC single point with density of states (6 atoms, 196 k-points, 1,568-point k-mesh for the density of states): 13 s on 16 vCPUs (AMD EPYC).", "Together these used 9.9 vCPU-minutes."]}}